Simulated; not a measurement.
{"formula": "Ba2Mg3Al", "space_group": "R-3m", "property": "optical response and colour of a metal", "method": {"name": "r²SCAN", "program": "dft", "known_error": "In our tests on 21 metals, its reflectance near 633 nm missed the measured one by 4 percentage points in the median, but by 19 to 28 in copper, TiN and AuAl₂, and in an earlier test by 38 in VN."}, "notes": ["The spectrum is that of independent particles, without local fields or spin–orbit coupling. The free electrons' damping isn't calculated, but taken as 0.1 eV. The transitions between bands are smeared by 0.1 eV, and their lifetimes, which would smooth peaks and dips, are left out.", "A reflectance is a flat surface's at normal incidence, and the colour is that of its mirror reflection in daylight. They and ε are means over polarisations. The film is free-standing and has that mean ε, and the sunlight is AM1.5G. The sphere is far smaller than the wavelength, and a value for a range is a mean over photon energy. The dip is the lowest clear local minimum from 390 to 750 nm, and its place is only rough.", "The lowest plasmon is taken as the first energy at which ε₁ rises through zero with an ε₂ under 2, or under 5 if that zero is sharp. The strongest peak of energy loss can lie far higher. Over 8 eV ε₁ often grazes zero, so the plasmon can be many eV wide, and another zero could have counted. Its energy hasn't been tested against measurement."], "structure": {"cell": {"a": 6.438, "c": 15.872}, "sites": [["Ba", "6c", 0, 0, 0.3718], ["Mg", "9d", 0.5, 0, 0.5], ["Al", "3a", 0, 0, 0]], "relaxed_in": "r²SCAN", "starting_structure": "a calculated one from the Alexandria database"}, "values": {"unscreened_plasma_energy_of_free_electrons_eV": 3.37, "least_unscreened_plasma_energy_over_polarisations_eV": 3.19, "polarisation_of_plasmon_and_onset": "along c", "lowest_plasmon_eV": 9.38, "interband_onset_eV": null, "reflectance_percent": {"450 nm": 50, "550 nm": 58, "633 nm": 60, "650 nm": 60}, "permittivity_at_633_nm": {"ε1": -6.8, "ε2": 15}, "dip_in_reflectance": {"wavelength_nm": 440, "reflectance_percent": 50}, "interband_ε2": {"0.5 eV": 84, "0.75 eV": 65, "1 eV": 33, "1.25 eV": 19, "1.5 eV": 15, "2 eV": 14, "3 eV": 9.9, "5 eV": 2.3}, "plasmonic_quality_−ε1/ε2_at_633_nm": 0.46, "colour_CIELAB": {"L*": 81, "a*": 0, "b*": 7, "C*": 7}, "sunlight_absorbed_by_an_opaque_piece_percent": 36, "daylight_through_a_10_nm_film_percent": 35, "width_of_hyperbolic_range_eV": 0.0, "absorption_of_a_small_sphere_in_water_um2_per_um3": {"400 to 700 nm": 25, "700 to 1350 nm": 5.9}, "mean_interband_ε2_from_800_to_2500_nm": 41}, "ground_state": {"method": "r²SCAN", "program": "dft", "energy_above_hull_meV_per_atom": 45, "magnetic_order": "none"}, "notes_on_the_results": {"notes": ["The free electrons' plasma energy is 3.37 eV (3.2 across c and 3.7 along c). The plasmon is given for light polarised along c, where the crystal conducts best. With the transitions between bands, the lowest plasmon lies at 9.38 eV, where that polarisation's ε₁ rises through zero and ε₂, with the free electrons' part, is 0.25.", "For light polarised along c, the ε₂ of the transitions between bands is already over 1 at 0.3 eV, the lowest energy that is looked at, so no onset is given. A clear window, in which it stays under 1 just above the plasmon, is looked for only where the plasmon lies under 5 eV.", "At 633 nm, depending on the polarisation, it reflects 61% across c and 56% along c, a contrast of 5 points.", "The absorption of a small sphere of it in water has no strong, clear peak between 0.5 and 5 eV, but rises to 226 μm² per μm³ by 5 eV. The sphere's plasmon needs ε₁ near −3.5 and a small ε₂.", "The remaining notes are on the crystal's structure and ground state.", "Another structure of this formula, in space group P6_3/mmc, lies 16 meV per atom below the crystal."]}, "run_times": {"this_property": ["r²SCAN single point with independent-particle optics (6 atoms, 7×7×7 k-mesh, 92 bands, k·p interpolation between the k-points): 46 s on 4 vCPUs (AMD EPYC)."]}}